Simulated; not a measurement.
{"formula": "YPd2Ga", "space_group": "Pnma", "property": "Raman spectrum", "method": {"name": "harmonic modes at Γ, from force constants by perturbation theory in r²SCAN", "program": "The DFT code, with our own scripts for the modes and their symmetries", "known_error": "In our tests on 8 metals, half of 23 measured Raman lines were met within 2.1%, but three were 13 to 15% off."}, "notes": ["The lines' areas aren't calculated.", "The k-points can move a metal's low modes far: in our tests a denser mesh raised one by half in one metal, and made a large imaginary one real in another."], "caution": "Some of these results are doubtful; see the notes after them.", "structure": {"cell": {"a": 7.377, "b": 7.095, "c": 5.565}, "sites": [["Y", "4c", 0.0303, 0.25, 0.1434], ["Pd", "8d", 0.181, 0.0522, 0.5908], ["Ga", "4c", 0.3827, 0.25, 0.8582]], "relaxed_in": "r²SCAN", "starting_structure": "a calculated one from the Materials Project"}, "values": {"lines_allowed_by_symmetry": 24, "strongest_line_cm-1": null, "strongest_line_percent_of_area": null, "strongest_line_efficiency_1e-9_per_cm_per_sr": null, "total_efficiency_1e-9_per_cm_per_sr": null, "lines": [{"frequency_cm-1": 69, "symmetry": "B3g", "kinetic_energy_and_motion": "Pd 60%, Ga 31%"}, {"frequency_cm-1": 73, "symmetry": "Ag", "kinetic_energy_and_motion": "Pd 77%"}, {"frequency_cm-1": 77, "symmetry": "B1g", "kinetic_energy_and_motion": "Pd 99%"}, {"frequency_cm-1": 81, "symmetry": "B2g", "kinetic_energy_and_motion": "Pd 40%, Y 31%, Ga 30%"}, {"frequency_cm-1": 90, "symmetry": "Ag", "kinetic_energy_and_motion": "Y 62%, Pd 24%"}, {"frequency_cm-1": 92, "symmetry": "B3g", "kinetic_energy_and_motion": "Pd 91%"}, {"frequency_cm-1": 96, "symmetry": "Ag", "kinetic_energy_and_motion": "Pd 55%, Ga 28%, Y 17%"}, {"frequency_cm-1": 97, "symmetry": "B3g", "kinetic_energy_and_motion": "Pd 66%, Y 33%"}, {"frequency_cm-1": 101, "symmetry": "B2g", "kinetic_energy_and_motion": "Pd 62%, Y 27%"}, {"frequency_cm-1": 103, "symmetry": "B1g", "kinetic_energy_and_motion": "Pd 95%"}, {"frequency_cm-1": 124, "symmetry": "B1g", "kinetic_energy_and_motion": "Y 85%"}, {"frequency_cm-1": 125, "symmetry": "B3g", "kinetic_energy_and_motion": "Y 58%, Pd 38%"}, {"frequency_cm-1": 131, "symmetry": "B2g", "kinetic_energy_and_motion": "Y 81%, Pd 16%"}, {"frequency_cm-1": 134, "symmetry": "Ag", "kinetic_energy_and_motion": "Y 60%, Pd 33%"}, {"frequency_cm-1": 143, "symmetry": "B1g", "kinetic_energy_and_motion": "Pd 90%"}, {"frequency_cm-1": 150, "symmetry": "B2g", "kinetic_energy_and_motion": "Pd 64%, Y 20%, Ga 16%"}, {"frequency_cm-1": 152, "symmetry": "B2g", "kinetic_energy_and_motion": "Pd 70%, Ga 25%"}, {"frequency_cm-1": 159, "symmetry": "Ag", "kinetic_energy_and_motion": "Pd 54%, Y 29%, Ga 17%"}, {"frequency_cm-1": 191, "symmetry": "B1g", "kinetic_energy_and_motion": "Ga 81%"}, {"frequency_cm-1": 193, "symmetry": "Ag", "kinetic_energy_and_motion": "Ga 61%, Pd 30%"}, {"frequency_cm-1": 213, "symmetry": "B2g", "kinetic_energy_and_motion": "Ga 51%, Y 29%, Pd 20%"}, {"frequency_cm-1": 223, "symmetry": "B3g", "kinetic_energy_and_motion": "Ga 55%, Pd 45%"}, {"frequency_cm-1": 225, "symmetry": "B2g", "kinetic_energy_and_motion": "Ga 66%, Pd 27%"}, {"frequency_cm-1": 240, "symmetry": "Ag", "kinetic_energy_and_motion": "Ga 60%, Pd 27%"}], "optical_modes_by_where_symmetry_allows_them": {"Raman": "7Ag + 5B1g + 7B2g + 5B3g", "infrared": "6B1u + 4B2u + 6B3u", "neither Raman nor infrared": "5Au"}}, "ground_state": {"method": "r²SCAN", "program": "dft", "energy_above_hull_meV_per_atom": 0, "magnetic_order": "none"}, "notes_on_the_results": {"notes": ["In r²SCAN the crystal has no gap, so any laser would be in resonance.", "A separate calculation of its harmonic spectrum, by frozen waves, found no imaginary mode at its own wavevectors."]}, "run_times": {"this_property": ["r²SCAN DFPT Γ-point phonons with their ground state (16 atoms, 300 k-points): 76 min on 16 vCPUs (Intel Xeon)."]}}